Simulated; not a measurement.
{"formula": "Ba2GaGeP", "space_group": "P2_1/m", "property": "orbital make-up of the electronic states", "method": {"name": "r²SCAN+rVV10, with Löwdin's projections of the states", "program": "our DFT code", "known_error": "In our tests on 61 crystals, our DFT code and VASP agreed within 0.05 eV on a centre and 1 point on a share nine times in ten, but another choice of orbitals often changes a share by 10 to 60% of itself, and typically moves a centre by 0.1 eV, or by 0.3 for an early metal's d and 0.7 for a metal's p."}, "notes": ["Our DFT code projects the states on free atoms' orbitals, made orthogonal by Löwdin's method, and our own script averages over energy, so counts and shares are approximate.", "A shell's centre is the mean energy of the middle 80% of its filled states, over all its element's atoms, and its marks are the means around their 10% and 90% points. Its count includes its share of the bonds, so a formally empty shell has one too.", "Energies are from the valence-band top, and states are counted down to −17 eV. A shell may have gaps between its marks, so its centre is a mean and needn't be a level. Weight in a distant band can pull a mark far out, and the centre too.", "The shares of the highest filled and the lowest empty state are means over any states that are degenerate with them. Those within 0.3 eV can differ, since a flatter band nearby can outweigh that state.", "The rest of the states lies in shells that aren't named, such as most elements' outer s, or in no orbital, as between the atoms. Most metals' empty p shells aren't projected on, so their neighbours' counts and shares take in part of that weight.", "The empty d shell of Ba is projected on for the shares, and not for the counts.", "The d shell of Ba is wide enough to take in part of the neighbours' states, so its weight in the filled states can be too high.", "These states are calculated without spin–orbit coupling, which would split Ba 5p."], "caution": "The crystal's structure or ground state is in some doubt; see the notes after the results.", "structure": {"cell": {"a": 7.797, "b": 4.361, "c": 9.863, "beta": 107.28}, "sites": [["Ba", "2e", 0.1976, 0.25, 0.4078], ["Ba", "2e", 0.2322, 0.25, 0.9582], ["Ga", "2e", 0.5163, 0.25, 0.7392], ["Ge", "2e", 0.6599, 0.25, 0.2991], ["P", "2e", 0.8231, 0.25, 0.8245]], "relaxed_in": "r²SCAN+rVV10", "starting_structure": "a calculated one, made by putting other elements into a structure from the Materials Project or the Crystallography Open Database and relaxing it with the learned potential PET-OMat"}, "values": {"filled_shells": {"Ba 5p": {"electrons_per_atom": 6.0, "centre_eV": -13.52, "lower_mark_eV": -13.8, "upper_mark_eV": -12.8}, "Ga 4s": {"electrons_per_atom": 1.2, "centre_eV": -6.78, "lower_mark_eV": -10.0, "upper_mark_eV": -4.0}, "Ga 4p": {"electrons_per_atom": 2.2, "centre_eV": null, "lower_mark_eV": null, "upper_mark_eV": -0.9}, "Ge 4s": {"electrons_per_atom": 1.5, "centre_eV": -7.67, "lower_mark_eV": -9.1, "upper_mark_eV": -3.8}, "Ge 4p": {"electrons_per_atom": 3.5, "centre_eV": -1.49, "lower_mark_eV": -4.8, "upper_mark_eV": -0.6}, "P 3p": {"electrons_per_atom": 4.6, "centre_eV": -1.91, "lower_mark_eV": -4.9, "upper_mark_eV": -0.7}}, "shares_within_0.3_eV_of_the_valence_band_top_percent": {"P 3p": 40, "Ge 4p": 37, "Ga 4p": 11, "Ba 5d": 8, "Ge 4s": 1, "the rest": 3}, "shares_within_0.3_eV_of_the_conduction_band_bottom_percent": {"Ba 5d": 49, "Ga 4p": 30, "P 3p": 8, "Ge 4p": 8, "the rest": 4}, "shares_of_the_highest_filled_state_percent": {"P 3p": 44, "Ge 4p": 40, "Ga 4p": 12, "Ba 5d": 2, "the rest": 3}, "shares_of_the_lowest_empty_state_percent": {"Ba 5d": 53, "Ga 4p": 32, "P 3p": 8, "Ge 4p": 2, "the rest": 4}}, "ground_state": {"method": "r²SCAN+rVV10", "program": "our DFT code", "energy_above_hull_meV_per_atom": 49, "magnetic_order": "none"}, "notes_on_the_results": {"notes": ["Part of Ga 4p lies far down, among the s bands, which pull its lower mark down to −9.9 eV, and can pull its centre too, which comes out at −3.57 eV, so neither is given as a value.", "The highest energy at which Ba 5p holds most of the states is −13.17 eV, and the next band begins 2.90 eV above that.", "The remaining notes are on the crystal's structure and ground state.", "In r²SCAN+rVV10, a gap as narrow as this crystal's is often half the real one, or less."]}, "run_times": {"this_property": ["Our DFT code, r²SCAN+rVV10 single point with density of states, 2 runs (10 atoms, 84 k-points, 624-point k-mesh for the density of states): 31 to 35 s each on 16 vCPUs (AMD EPYC).", "Of these, the runs added for the analysis of the shells (methods run: r²SCAN+rVV10) used 9.3 vCPU-minutes.", "Of these, the runs added for the analysis of the band edges (methods run: r²SCAN+rVV10) used 8.3 vCPU-minutes.", "A calculation may also rest on runs that weren't added for it."]}}